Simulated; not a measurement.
{"formula": "La3NiGaS7", "space_group": "P6_3", "property": "magnetic ordering temperature, exchange couplings and magnons", "method": {"name": "r²SCAN linear response, with a classical Monte Carlo", "program": "The DFT code and UppASD 6.0.2"}, "notes": ["These values belong to the calculated collinear order, which may well not be the real one, and another order would have others.", "The spins are turned slightly, with all the electrons free to relax, and the energy is mapped on E = −Σ J e·e over pairs of unit vectors, so a positive J favours parallel spins.", "The model leaves out anisotropy, which can hold a collinear order against a small gain.", "The Curie–Weiss temperature is much rougher than an ordering temperature, and can have the wrong sign where couplings compete.", "A coupling's neighbours are the number of such pairs that an atom of its first site has, on average.", "With the same couplings, quantum spins S would have mean-field and Curie–Weiss temperatures (S + 1)/S times as large as these classical ones.", "The remaining notes are on the crystal's structure and ground state.", "r²SCAN can choose the wrong magnetic order, or give one to a crystal that really has none."], "caution": "Some of these results are doubtful; see the notes after them.", "structure": {"cell": {"a": 10.135, "c": 6.134}, "sites": [["La", "6c", 0.146, 0.3736, 0], ["Ni", "2a", 0, 0, 0.3056], ["Ga", "2b", "1/3", "2/3", 0.4215], ["S", "2b", "1/3", "2/3", 0.7862], ["S", "6c", 0.0889, 0.2229, 0.5646], ["S", "6c", 0.0966, 0.5763, 0.2766]], "relaxed_in": "r²SCAN", "starting_structure": "a guess, made by putting other elements into a known structure and scaling its cell"}, "values": {"neel_temperature_K": null, "mean_field_temperature_K": 117, "curie_weiss_temperature_K": -116, "model_keeps_the_order": false, "magnon_bandwidth_meV": null, "mean_spins_with_what_they_induce_μB": {"Ni": 1.93}, "chief_couplings": [{"pair": "Ni–Ni", "distance_Å": 3.07, "neighbours": 2, "spins": "opposed", "J_meV": -14.8}, {"pair": "Ni–Ni", "distance_Å": 6.13, "neighbours": 2, "spins": "parallel", "J_meV": 0.11}, {"pair": "Ni–Ni", "distance_Å": 9.2, "neighbours": 2, "spins": "opposed", "J_meV": -0.28}, {"pair": "Ni–Ni", "distance_Å": 10.14, "neighbours": 6, "spins": "parallel", "J_meV": -0.04}]}, "ground_state": {"method": "r²SCAN", "program": "dft", "energy_above_hull_meV_per_atom": 0, "magnetic_order": "antiferromagnetic"}, "notes_on_the_results": {"notes": ["In this calculation it is an insulator.", "All of one atom's couplings add up to: Ni +30.1 meV. In such a sum each counts as positive where it favours this order. The model fades them out between 7 and 14 Å, and each sum is of the faded ones, though the chief couplings are given whole. In the model, parallel spins lie 30 meV per spin above this order, with the structure held.", "Cooled in UppASD, the model ends in a spiral or canted state, 0.08 meV per spin below this order. That gain is 0.5% of the cooled state's energy. In that state the Ni–Ni pairs at 10.14 Å that are parallel in this order have a mean cosine of −0.50, and the Ni–Ni pairs at 10.59 Å that are opposed in this order have a mean cosine of +0.50.", "In a classical Monte Carlo (UppASD) the cooled state orders at 7.5 K, against 117 K in mean field. Since that state isn't the collinear order that was calculated, only the mean-field figure, which is nearly the same for both, is given as a value. Its couplings of over a twentieth of the strongest join the spins only into chains. The Monte Carlo's figure then rests on what little holds the order together, and on the shape of the sample that was simulated, so it isn't given as a value. Whether and where the real crystal orders would also depend on quantum fluctuations and on the anisotropy, which is left out.", "The response is on a k-mesh of 45 points, with a smearing of 0.05 eV.", "For Cr, Mn, Fe and Ni, r²SCAN's couplings are usually too strong (judging by Alaei et al., arXiv:2504.15764). Classical spins order too low, which partly hides that in the temperature.", "The remaining notes are on the crystal's structure and ground state.", "Without a U, the gap in r²SCAN of a compound with moments on an open d shell can be several times too narrow."]}, "run_times": {"this_property": ["r²SCAN single point (24 atoms, 45 k-points, spin-polarised, light settings): 15 s on 16 vCPUs (AMD EPYC).", "r²SCAN single point with exchange couplings (24 atoms, 45 k-points, spin-polarised): 3.5 min on 16 vCPUs (Intel Xeon).", "UppASD, classical Heisenberg Monte Carlo temperature scan with the model's ground state (2 spins and 50 couplings per cell, supercells of some thousands of spins): 2.3 min on 2 vCPUs (AMD EPYC).", "Together these used 65 vCPU-minutes."]}}